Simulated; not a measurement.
{"formula": "IrPdCuGa", "space_group": "F-43m", "property": "relaxed structure and formation energy", "method": {"name": "r²SCAN", "program": "dft", "known_error": "On alloys and other crystals with few anions or none in our tests, it missed measured formation enthalpies by 0.05 eV per atom and volumes by 1.5% on average. Its competing phases and elements may have used any of our builds. Put on one zero, their energies agreed within 0.13 meV per atom in nine of ten, but about one magnetic run in fifty ended in another state."}, "notes": ["A learned potential took the relaxation's first steps, and DFT finished it. No distortion of lower symmetry was looked for, except any that an order of spins or orbitals brings, so the crystal may be unstable against one.", "The values with spin–orbit coupling rest on a further run, with no atom moved. All the others leave it out.", "The hull is built from a list of measured and predicted phases of these elements, in the same method. Most of those were relaxed by a learned potential and then loosely by DFT, which in a few left the potential's cell as it was.", "In our tests the cohesive energies of 22 transition metals missed by 0.4 eV per atom on average, and a compound carries its elements' errors in proportion.", "The states at the Fermi level are averaged over about 0.1 eV.", "The formation energy is relative to fcc Ir, fcc Pd (ferromagnetic in r²SCAN, unlike the real metal; the moments lower that metal by about 10 meV per Pd atom), fcc Cu and α-Ga.", "Our list of phases has no other structure of this formula, so none was compared."], "values": {"formation_energy_eV_per_atom": -0.333, "energy_above_hull_meV_per_atom": 34, "cohesive_energy_eV_per_atom": 4.82, "band_gap_eV": 0.0, "states_at_fermi_level_per_eV_per_atom": 0.33, "unenhanced_sommerfeld_coefficient_mJ_per_K2_per_mol_of_atoms": 0.78, "density_g_per_cm3": 13.32, "volume_Å3_per_atom": 13.46, "magnetic_order": "none", "formation_energy_with_spin_orbit_eV_per_atom": -0.324, "band_gap_with_spin_orbit_eV": 0.0, "states_at_fermi_level_with_spin_orbit_per_eV_per_atom": 0.33, "dimensions_of_bonding": 3, "is_polar": false, "nearest_neighbours_Å": {"Ir–Cu": 2.6, "Ir–Ga": 2.6, "Pd–Cu": 2.6}, "neighbours": {"Ir": "4 Cu at 2.60 Å, 4 Ga at 2.60 Å and 6 Pd at 3.00 Å", "Pd": "4 Cu at 2.60 Å, 4 Ga at 2.60 Å and 6 Ir at 3.00 Å", "Cu": "4 Pd at 2.60 Å, 4 Ir at 2.60 Å and 6 Ga at 3.00 Å", "Ga": "4 Ir at 2.60 Å, 4 Pd at 2.60 Å and 6 Cu at 3.00 Å"}, "lowest_mixture_of_other_formulas": [{"formula": "Pd2CuGa", "space_group": "I4/mmm", "share_of_atoms": 0.5, "formation_energy_eV_per_atom": -0.495, "structure_is_from": "OQMD"}, {"formula": "Ir6CuGa5", "space_group": "Cmmm", "share_of_atoms": 0.3, "formation_energy_eV_per_atom": -0.396, "structure_is_by_analogy": true}, {"formula": "Cu", "share_of_atoms": 0.1}, {"formula": "Ir", "share_of_atoms": 0.1}], "energy_above_that_mixture_meV_per_atom": 34}, "structure": {"cell": {"a": 5.994}, "sites": [["Ir", "4a", 0, 0, 0], ["Pd", "4b", 0.5, 0.5, 0.5], ["Cu", "4c", 0.25, 0.25, 0.25], ["Ga", "4d", 0.75, 0.75, 0.75]], "relaxed_in": "r²SCAN", "before_relaxation": {"source": "a calculated one from the Alexandria database", "space_group": "F-43m", "cell": {"a": 6.063}, "sites": [["Ir", "4a", 0, 0, 0], ["Pd", "4b", 0.5, 0.5, 0.5], ["Cu", "4c", 0.25, 0.25, 0.25], ["Ga", "4d", 0.75, 0.75, 0.75]]}}, "notes_on_the_results": {"notes": ["No lower state came from starting with parallel spins."]}, "run_times": {"relaxation_and_ground_state": ["The learned potential PET-MAD, first guess at the structure, which DFT may not use (4 atoms): 14 s on 4 vCPUs (AMD EPYC).", "r²SCAN single point, 4 runs (4 atoms): from 6 s (9×9×9 k-mesh, light settings) to 7 s (9×9×9 k-mesh, spin-polarised, light settings) on 4 vCPUs (AMD EPYC), summing to 27 s.", "r²SCAN relaxation, 2 runs (4 atoms): 9 s (9×9×9 k-mesh, 5 steps) and 19 s (16×16×16 k-mesh, 4 steps) on 4 vCPUs (AMD EPYC).", "r²SCAN single point with band energies (4 atoms, 9×9×9 k-mesh, bands at 145 k-points): 12 s on 4 vCPUs (AMD EPYC).", "r²SCAN single point with density of states (4 atoms, 14×14×14 k-mesh): 18 s on 4 vCPUs (AMD EPYC).", "r²SCAN+SOC single point with density of states (4 atoms, 14×14×14 k-mesh): 10 s on 16 vCPUs (AMD EPYC).", "Together these used 9.3 vCPU-minutes."]}}